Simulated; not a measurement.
{"series": "NH* → H* + N* on Ru(0001)", "what_changes": "the layer that covers the face", "about": "These values are gathered from the members' own records, and the series may have further members that aren't given here. A pair of members is compared in the methods that have both. The methods disagree on it if two put it in opposite orders, each by more than any stated margin, and it's otherwise too close to tell if one is within that margin. Signs are counted likewise. A percentage is null where the mean size is within the margin. Agreement between methods doesn't show that they're right.", "quantities": [{"quantity": "the top above the reactants, in eV", "methods_and_checks": ["Plane-wave PAW DFT. rev-vdW-DF2 made the structures and vibrations, from starts that learned potentials proposed, and r²SCAN+rVV10, optB88-vdW and RPBE are single points on those structures. optB88-vdW is close kin to rev-vdW-DF2, so their agreement shows little. RPBE has no dispersion, so it binds large fragments too weakly, to the slab and to each other. A star marks what is adsorbed. Energies are electronic, with no zero-point energy unless they say so. PET-MAD ran with D3 dispersion. A covered cell keeps its whole layer, and no barrier to getting through that is counted. Against 15 barriers of small molecules on Ru, Rh, Ir and NiAl, derived from measurements (three are those of functionals that match molecular beams, one of them RPBE), the mean absolute error was 0.41 eV (46% of the mean size) in rev-vdW-DF2, 0.50 (55%) in r²SCAN+rVV10, 0.35 (39%) in optB88-vdW and 0.16 (18%) in RPBE. On average rev-vdW-DF2 put the 7 from the gas 0.56 eV (77%) too low, the 5 splittings on the surface 0.29 eV (31%) too low and the 3 recombinations 0.28 eV (22%) too high. In rev-vdW-DF2, 29 differences between them of over 0.2 eV (0.87 on average) were 58% off, and 86% had the right sign. So rev-vdW-DF2 missed our pass mark (0.2 eV and 25%, with differences under 50% off and 85% right in sign). RPBE met it. Trends between faces are barely tested. No measured case had a halogen, a precursor or a large ligand, or was on Mo or a silicide. That check is of clean faces. Among spectators only two values were checked, water's binding among O on Ru and CO's barrier to burning among O on Rh (with 0.44 of a layer, against the measured 0.5), and the mean absolute error was 0.18 eV (20% of the mean size) in rev-vdW-DF2, 0.33 (37%) in r²SCAN+rVV10, 0.18 (21%) in optB88-vdW and 0.27 (30%) in RPBE. These are too few for a pass."], "members": [{"member": "none", "rev-vdW-DF2": 1.07, "r²SCAN+rVV10": 1.1, "optB88-vdW": 1.12, "RPBE": 1.09}, {"member": "NH*, 6 in the cell, or 5.9 a nm²", "rev-vdW-DF2": 1.23, "r²SCAN+rVV10": 1.2, "optB88-vdW": 1.26, "RPBE": 1.32}, {"member": "NH*, 10 in the cell, or 9.8 a nm²", "note": "Its own record lists doubts. ", "rev-vdW-DF2": 1.17, "r²SCAN+rVV10": 1.22, "optB88-vdW": 1.19, "RPBE": 1.17}], "agreement": {"margin": 0.05, "all methods but RPBE": {"on_each_member's_sign": {"agree": 3, "disagree": 0}, "on_each_pair's_order": {"agree": 2, "disagree": 0, "too_close_to_tell": 1}}, "all methods": {"on_each_member's_sign": {"agree": 3, "disagree": 0}, "on_each_pair's_order": {"agree": 2, "disagree": 0, "too_close_to_tell": 1}}, "r²SCAN+rVV10 against rev-vdW-DF2": {"on_each_member's_sign": {"agree": 3, "disagree": 0}, "on_each_pair's_order": {"agree": 2, "disagree": 0, "too_close_to_tell": 1}, "mean_difference": 0.0167, "mean_absolute_difference_as_percent_of_the_mean_size": 3.2, "mean_absolute_difference_in_changes_between_members_as_percent_of_their_mean_size": 50.0}, "optB88-vdW against rev-vdW-DF2": {"on_each_member's_sign": {"agree": 3, "disagree": 0}, "on_each_pair's_order": {"agree": 3, "disagree": 0}, "mean_difference": 0.0333, "mean_absolute_difference_as_percent_of_the_mean_size": 2.9, "mean_absolute_difference_in_changes_between_members_as_percent_of_their_mean_size": 18.8}, "RPBE against rev-vdW-DF2": {"on_each_member's_sign": {"agree": 3, "disagree": 0}, "on_each_pair's_order": {"agree": 3, "disagree": 0}, "mean_difference": 0.0367, "mean_absolute_difference_as_percent_of_the_mean_size": 3.2, "mean_absolute_difference_in_changes_between_members_as_percent_of_their_mean_size": 56.3}}}]}